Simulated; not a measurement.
{"formula": "Fe3Ir", "space_group": "P4/mmm", "property": "surface energy and work function", "of": {"face": "(1 1 0)", "terminations": ["FeIr, with 2 Fe at 1.47 Å beneath it as cut", "2 Fe, with FeIr at 1.47 Å beneath it as cut"]}, "method": {"name": "r²SCAN on a slab", "program": "dft", "known_error": "In our r²SCAN tests on four faces of Fe and Ni, work functions were 0.25 to 1.0 eV too low, and Fe's mean surface energy matched measurement; other magnets' are untested."}, "notes": ["The slab was started in the crystal's magnetic order, and no other was tried at the face.", "The surface stress is rough: in our test on one face of a metal, it went from 0.8 to 1.9 N/m with the mesh and the thickness.", "The moments are sizes, for each element's outermost atoms, however deep those lie. Each is within a sphere whose radius is about 0.4 of its atom's shortest bond, so a change in that bond at the face changes the value by that alone.", "The cut breaks 34.7 Fe–Fe (2.55 to 2.95 Å) and 34.7 Fe–Ir (2.55 to 2.95 Å) bonds per nm², for the two new faces together.", "The slab's two sides differ, so its energy and stress are their means, and any pair of numbers is in the order of the terminations.", "The slab is bare and stoichiometric. A learned potential (PET-OMat) chose its cut and starting positions, from which r²SCAN relaxed it, with its middle held. A reconstruction may have been missed, and no other thickness was tried.", "The values leave out spin–orbit coupling.", "The remaining notes are on the crystal's structure and ground state.", "The magnetic orders were compared without spin–orbit coupling, which is strong on Ir, and can change which is lowest.", "r²SCAN can give a metal moments that are too large, or that the real one lacks, and can choose the wrong order."], "structure": {"cell": {"a": 4.17, "c": 2.93}, "sites": [["Fe", "1a", 0, 0, 0], ["Fe", "2e", 0, 0.5, 0.5], ["Ir", "1c", 0.5, 0.5, 0]], "relaxed_in": "r²SCAN", "starting_structure": "a calculated one from the Alexandria database", "slab": {"atoms": 16, "thickness_A": 11.8, "surface_cell": {"a": 2.93, "b": 5.9, "gamma": 90.0}}}, "values": {"mean_surface_energy_J_per_m2": 2.76, "work_function_eV": [4.34, 3.6], "mean_tensile_surface_stress_averaged_over_directions_N_per_m": 2.6, "outer_atoms_move_out_from_slab_middle_A": [{"Fe": -0.11, "Ir": -0.06}, {"Fe": -0.09}], "moment_within_spheres_of_topmost_atoms_μB": [{"Fe": 3.21, "Ir": 0.8}, {"Fe": 3.23, "Ir": 0.81}], "their_moment_within_spheres_in_the_crystal_μB": [{"Fe": 2.93, "Ir": 0.81}, {"Fe": 3.08, "Ir": 0.81}]}, "ground_state": {"method": "r²SCAN", "program": "dft", "energy_above_hull_meV_per_atom": 0, "magnetic_order": "ferromagnetic"}, "notes_on_the_results": {"notes": ["Another cut of this face gives 2.84 J/m², as the mean of its two sides."]}, "run_times": {"this_property": ["The learned potential PET-OMat, first guess at the structure, which DFT may not use (4 atoms): 10 s on 4 vCPUs (AMD EPYC).", "The learned potential PET-OMat, screening and relaxations of candidate slabs, 3 runs (at most 96 atoms): from 28 s (1 face) to 1.9 min (13 faces) on 16 vCPUs, summing to 3.0 min.", "r²SCAN relaxation in a fixed cell, 5 runs (spin-polarised, cell with vacuum): from 38 s (12 atoms, 117 k-points, 4 steps) to 3.7 min (32 atoms, 52 k-points, 5 steps) on 16 vCPUs (Intel Xeon), summing to 8.7 min.", "r²SCAN single point, 7 runs (spin-polarised): from 32 s (8 atoms, 2,093 k-points) to 3.0 min (32 atoms, 91 k-points, cell with vacuum) on 16 vCPUs (Intel Xeon), summing to 9.7 min.", "r²SCAN single point, 3 runs (4 atoms, spin-polarised): from 23 s (3,887 k-points) to 72 s (4,180 k-points) on 4 vCPUs (Intel Xeon), summing to 2.3 min.", "Together these used 5.9 vCPU-hours.", "These runs were for 5 cuts of its faces together."]}}